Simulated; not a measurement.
{"formula": "RbZnNpS3", "space_group": "Cmcm", "property": "relaxed structure and formation energy", "method": {"name": "r²SCAN+rVV10", "program": "dft", "known_error": "On compounds of Pa to Cm in our tests, with or without rVV10, it missed over 50 measured formation enthalpies by 0.07 to 0.08 eV per atom and 147 volumes by 2.2% on average."}, "notes": ["A learned potential took the relaxation's first steps, and DFT finished it. No distortion of lower symmetry was looked for, except any that an order of spins or orbitals brings, so the crystal may be unstable against one.", "The values with spin–orbit coupling rest on a further run, with no atom moved and the spins started along c. All the others leave it out. With Pa to Cm we haven't tested the coupling's effect on the formation energy against measurement, and it can differ much between functionals and between programs.", "The hull is built from a list of measured and predicted phases of these elements, in the same method. Most of those were relaxed by a learned potential and then loosely by DFT, which in a few left the potential's cell as it was.", "In our tests the cohesive energies of Th to Cm missed by up to 1 eV per atom.", "A label such as S1 counts that element's sites, in the structure's order.", "The formation energy is relative to bcc Rb, hcp Zn, α-Np and orthorhombic S₈.", "Our list of phases has no other structure of this formula, so none was compared.", "A partly filled 5f shell has several states in r²SCAN, and a calculation can end in one that is up to 0.1 eV per atom above the lowest, with another gap and another ranking of the magnetic orders.", "The moments on neptunium are the spins alone, without the orbital moment, which opposes the spin and is usually as large or larger. The real moments on neptunium, and their order, may be quite different, or they may vanish.", "Neptunium has no stable isotope, so this crystal is radioactive.", "With spin–orbit coupling a gap in r²SCAN+rVV10 is usually too narrow, so it needn't be nearer the real one than the gap without.", "r²SCAN+rVV10 can choose the wrong magnetic order, or give one to a crystal that really has none."], "values": {"formation_energy_eV_per_atom": -1.589, "energy_above_hull_meV_per_atom": 17, "cohesive_energy_eV_per_atom": 4.37, "band_gap_eV": 1.31, "gap_is_direct": true, "least_direct_gap_eV": 1.31, "density_g_per_cm3": 5.07, "volume_Å3_per_atom": 26.4, "magnetic_order": "antiferromagnetic", "kind_of_order_is_decided_in_this_method": true, "net_moment_μB_per_formula_unit": 0.0, "formation_energy_with_spin_orbit_eV_per_atom": -1.555, "band_gap_with_spin_orbit_eV": 1.12, "dimensions_of_bonding": 3, "is_polar": false, "nearest_neighbours_Å": {"Zn–S": 2.3, "Np–S": 2.81, "Rb–S": 3.35}, "neighbours": {"Rb": "8 S (2 at 3.35, 4 at 3.43 and 2 at 3.83 Å) and 2 Zn at 3.75 Å [1 more S at 4.55 Å]", "Zn": "4 S (2 at 2.30 and 2 at 2.47 Å) [ZnS₄ tetrahedron, angles 107 to 117°]", "Np": "6 S (4 at 2.81 and 2 at 2.82 Å) [NpS₆ octahedron, angles 86 to 94°]", "S1": "2 Zn at 2.47 Å (111° apart), 2 Np at 2.82 Å and 2 Rb at 3.35 Å", "S2": "1 Zn at 2.30 Å, 2 Np at 2.81 Å and 3 Rb (2 at 3.43 and 1 at 3.83 Å)"}, "shortest_distances_of_other_pairs_Å": {"Zn–Np": 3.43}, "lowest_mixture_of_other_formulas": [{"formula": "RbNpS2", "space_group": "R-3m", "share_of_atoms": 0.667, "formation_energy_eV_per_atom": -1.922, "structure_is_from": "Alexandria"}, {"formula": "ZnS", "space_group": "F-43m", "share_of_atoms": 0.333, "formation_energy_eV_per_atom": -0.973, "structure_is_from": "the Materials Project"}], "energy_above_that_mixture_meV_per_atom": 17}, "structure": {"cell": {"a": 4.071, "b": 14.415, "c": 10.798}, "sites": [["Rb", "4c", 0, 0.2594, 0.25], ["Zn", "4c", 0, 0.5406, 0.25], ["Np", "4a", 0, 0, 0], ["S", "4c", 0, 0.9436, 0.25], ["S", "8f", 0, 0.376, 0.5689]], "relaxed_in": "r²SCAN+rVV10", "before_relaxation": {"source": "a calculated one from the Alexandria database", "space_group": "Cmcm", "cell": {"a": 4.067, "b": 14.905, "c": 10.676}, "sites": [["Rb", "4c", 0, 0.2576, 0.25], ["Zn", "4c", 0, 0.5359, 0.25], ["Np", "4a", 0, 0, 0], ["S", "4c", 0, 0.943, 0.25], ["S", "8f", 0, 0.3815, 0.5656]]}}, "notes_on_the_results": {"notes": ["Through its 4 S, Zn shares edges with 4 Np, and corners with 2 Zn (Zn–S–Zn 111°). Through its 6 S, Np shares edges with 4 Zn and 2 Np, and corners with 2 Np (Np–S–Np 146°). That count leaves out Rb.", "Its gap is called direct or indirect in the zone of the magnetic cell, which is twice as large as the crystal's primitive cell and folds its bands. r²SCAN puts the filled 5f levels of neptunium too high and the empty ones too low, so the real gap may be much wider than r²SCAN's."]}, "run_times": {"relaxation_and_ground_state": ["The learned potential PET-OMat, first guess at the structure, which DFT may not use (12 atoms): 8 s on 4 vCPUs (AMD EPYC).", "r²SCAN+rVV10 single point, 3 runs (12 atoms, 48 k-points, spin-polarised): from 65 s (light settings) to 95 s on 4 vCPUs (Intel Xeon), summing to 3.9 min.", "r²SCAN+rVV10 single point, 11 runs (spin-polarised): from 19 s (24 atoms, 24 k-points, light settings) to 4.5 min (24 atoms, 72 k-points) on 16 vCPUs, summing to 11 min.", "r²SCAN+rVV10 relaxation (12 atoms, 81 k-points, spin-polarised, 7 steps): 3.3 min on 16 vCPUs (Intel Xeon).", "r²SCAN+rVV10 single point with band energies, 3 runs (24 atoms, spin-polarised): from 8.2 min (72 k-points, bands at 30 k-points) to 9.6 min (12 k-points, bands at 11 k-points) on 16 vCPUs (Intel Xeon), summing to 27 min.", "r²SCAN+rVV10+SOC single point with band energies, 2 runs (24 atoms, 12 k-points): 16 min (bands at 11 k-points) and 21 min (with a search for the band edges over many further k-points) on 16 vCPUs.", "Together these used 21 vCPU-hours."]}}